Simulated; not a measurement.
{"formula": "CdFeCl14", "space_group": "P1", "property": "band gap", "method": {"name": "HSE06, without phonons or spin–orbit coupling", "program": "dft", "known_error": "In our tests on 44 magnetic insulators of 3d metals, HSE06 missed the measured gap, mostly an edge of absorption, by 0.7 eV on average, and was usually too wide."}, "notes": ["Whether the gap is direct is judged in the zone of the magnetic cell, which is twice as large as the crystal's primitive cell and folds its bands.", "HSE06 can hold up moments and open a false gap in a compound that is really a metal, as many with one d electron or a mixed valence are.", "The remaining notes are on the crystal's structure and ground state.", "DFT overbinds the Cl₃⁻ ion. In our test of the free ion, Cl⁻ and Cl₂ bind by 1.07 eV in CCSD(T), but by 1.50 in r²SCAN and 1.29 in HSE06. So a crystal that holds it can seem more stable than it is, by about that difference for each ion. In our tests on three salts of Br₃⁻ and I₃⁻, which are measured from the solid halogens, r²SCAN and HSE06 differed by under 0.1 eV, against 0.6 to 0.7 for those of F₃⁻.", "r²SCAN+rVV10 can choose the wrong magnetic order, or give one to a crystal that really has none."], "caution": "The crystal's structure or ground state is in some doubt; see the notes after the results.", "structure": {"cell": {"a": 6.924, "b": 7.142, "c": 10.941, "alpha": 72.89, "beta": 75.07, "gamma": 62.04}, "sites": [["Cd", "1a", 0, 0, 0], ["Fe", "1a", 0.2567, 0.7554, 0.7411], ["Cl", "1a", 0.1128, 0.4737, 0.5349], ["Cl", "1a", 0.219, 0.1978, 0.101], ["Cl", "1a", 0.3764, 0.8927, 0.8511], ["Cl", "1a", 0.4328, 0.4043, 0.7737], ["Cl", "1a", 0.2722, 0.9141, 0.5403], ["Cl", "1a", 0.516, 0.5532, 0.3868], ["Cl", "1a", 0.5261, 1.0036, 0.1502], ["Cl", "1a", 0.6364, 0.4556, 0.2132], ["Cl", "1a", 0.7901, 0.3869, 0.9813], ["Cl", "1a", 0.819, 0.9577, 0.3892], ["Cl", "1a", 0.6863, 0.093, 0.5471], ["Cl", "1a", 0.8416, 0.4446, 0.6431], ["Cl", "1a", 0.9938, 0.7389, 0.2002], ["Cl", "1a", 0.9061, 0.855, 0.8374]], "relaxed_in": "r²SCAN+rVV10", "starting_structure": "a calculated one from the Alexandria database"}, "values": {"band_gap_eV": 0.73, "gap_type": "indirect, but nearly direct", "least_direct_gap_eV": 0.75}, "ground_state": {"method": "r²SCAN+rVV10", "program": "dft", "energy_above_hull_meV_per_atom": 96, "band_gap_eV": 0.29, "magnetic_order": "antiferromagnetic"}, "notes_on_the_results": {"notes": ["The remaining notes are on the crystal's structure and ground state.", "The crystal's relaxation moved far from the starting structure."]}, "run_times": {"this_property": ["HSE06 single point with band energies, 3 runs (32 atoms, 6 k-points, spin-polarised): from 2.1 min (bands at 6 k-points) to 2.7 min (bands at 7 k-points) on 32 vCPUs (Intel Xeon), summing to 7.3 min.", "PBEsol+U single point, 2 runs (32 atoms, 4 k-points, spin-polarised): 25 to 26 s each on 4 vCPUs (Intel Xeon).", "PBEsol+U search for the lowest filling of the orbitals (32 atoms, 4 k-points, spin-polarised, light settings): 57 s on 4 vCPUs (Intel Xeon).", "Together these used 4.0 vCPU-hours."]}}